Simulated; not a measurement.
{"formula": "Yb3Ga5O12", "space_group": "Ia-3d", "property": "lattice thermal conductivity", "of": {"temperature_K": 600}, "method": {"name": "the phonons' Boltzmann equation with three-phonon, four-phonon and isotope scattering but none by spins, and wave-like tunnelling between branches, on forces from r²SCAN", "program": "The DFT code, phono3py 4.13 and FourPhonon 1.3, with our own scripts for the force constants and the isotopes' scattering", "known_error": "In our test of r²SCAN near 300 K on 7 crystals with such strongly damped phonons, it was typically a factor of 1.4 from the measured value, and mostly too low. None of those was a metal or a magnet, or held hydrogen. Our tests used an earlier version of our scripts."}, "notes": ["The crystal is taken as perfectly ordered, and any mixing of its elements on one kind of site, as in a solid solution, would usually lower the conductivity, and greatly if their masses differ widely.", "The conductivity is a mean over directions, for the perfect lattice as it is at 0 K, whether or not that survives to this temperature.", "The force constants were fitted to the forces in 18 randomly displaced supercells, with Born charges found by perturbation theory with PBEsol+U, on the crystal as relaxed in that, with a U of 5.4 eV on Yb.", "The strongest bonds set the cubic forces' share, which says little of a loosely held atom.", "The carriers' medians are weighted by the heat that each mode carries, and that of the free path needn't be the product of the other two. These medians follow whichever modes still carry the heat, so more scattering can raise them.", "Branches are counted from the lowest at each wavevector.", "The phonons' mesh has 125 wavevectors, and a listed mode's share of the heat is that of all its equivalent wavevectors together. The modes nearest Γ also stand for the longer waves that the mesh misses, so their shares, and those of the lowest frequencies, depend on the mesh.", "Tunnelling between branches is in the conductivity, and is left out of the shares of the heat and of the medians.", "An element's sites are numbered in the order in which the structure lists them.", "The heat capacity and the diffusivity too are the vibrations' alone.", "Wavevectors q are in the reciprocal axes of the conventional cell.", "The values leave out spin–orbit coupling.", "The remaining notes are on the crystal's structure and ground state.", "r²SCAN binds trivalent Yb too weakly, by about 0.6 eV for each Yb atom beyond its usual error, and divalent YbCl₂ by 0.4, in our tests against measurement. It also puts Yb's filled 4f levels too high, which narrows the gap of a compound of divalent Yb or closes it.", "Beside the open 4f shell of trivalent Ce, Eu or Yb, the gap in r²SCAN usually opens at the 4f levels, and was 4 to 8 times too narrow in our tests on five oxides.", "With spin–orbit coupling a gap in r²SCAN is usually too narrow, so it needn't be nearer the real one than the gap without.", "r²SCAN can choose the wrong magnetic order, or give one to a crystal that really has none."], "caution": "Some of these results are doubtful; see the notes after them.", "values": {"conductivity_W_per_m_K": 3.6, "isotopically_pure_conductivity_W_per_m_K": 3.6, "conductivity_in_100_nm_grains_W_per_m_K": 2.5, "frequency_below_which_heat_is_carried_in_100_nm_grains_cm-1": {"50%": 48, "90%": 155}, "percent_of_heat_by_the_lowest_three_branches_in_100_nm_grains": 73, "lattice_thermal_diffusivity_mm2_per_s": 1.1, "isochoric_heat_capacity_MJ_per_m3_K": 3.39, "heat_carriers": {"median_free_path_nm": 86, "median_speed_km_per_s": 3.2, "median_lifetime_ps": 17, "percent_of_heat_capacity_that_carries_half_the_heat": 0.15}, "frequency_below_which_heat_is_carried_cm-1": {"50%": 45, "90%": 92}, "percent_of_heat_by_frequency_cm-1": {"0 to 40": 35, "40 to 60": 42, "60 to 80": 11, "80 to 100": 3, "100 to 120": 1, "120 to 140": 2, "140 to 160": 1, "160 to 180": 1, "over 180": 5}, "percent_of_heat_by_branch": {"1": 24, "2": 36, "3": 24, "4": 3, "5": 1, "6": 1, "7 to 240": 12}, "modes_that_carry_the_most_heat": [{"branch": 3, "at": "q = (1/5, 1/5, 0)", "equivalent_wavevectors": 12, "frequency_cm-1": 47, "speed_km_per_s": 5.9, "lifetime_ps": 18, "percent_of_heat": 19.2}, {"branch": 2, "at": "q = (1/5, 1/5, 0)", "equivalent_wavevectors": 12, "frequency_cm-1": 27, "speed_km_per_s": 3.4, "lifetime_ps": 54, "percent_of_heat": 18.6}, {"branch": 1, "at": "q = (1/5, 1/5, 0)", "equivalent_wavevectors": 12, "frequency_cm-1": 25, "speed_km_per_s": 3.2, "lifetime_ps": 31, "percent_of_heat": 9.7}, {"branch": 2, "at": "q = (2/5, 1/5, 1/5)", "equivalent_wavevectors": 24, "frequency_cm-1": 45, "speed_km_per_s": 3.1, "lifetime_ps": 16, "percent_of_heat": 6.9}, {"branch": 1, "at": "q = (2/5, 1/5, 1/5)", "equivalent_wavevectors": 24, "frequency_cm-1": 44, "speed_km_per_s": 3.1, "lifetime_ps": 12, "percent_of_heat": 5.1}, {"branch": 1, "at": "q = (2/5, 0, 0)", "equivalent_wavevectors": 6, "frequency_cm-1": 37, "speed_km_per_s": 3.2, "lifetime_ps": 27, "percent_of_heat": 3.5}, {"branch": 2, "at": "q = (2/5, 0, 0)", "equivalent_wavevectors": 6, "frequency_cm-1": 37, "speed_km_per_s": 3.2, "lifetime_ps": 27, "percent_of_heat": 3.5}, {"branch": 2, "at": "q = (3/5, 1/5, 0)", "equivalent_wavevectors": 24, "frequency_cm-1": 57, "speed_km_per_s": 2.8, "lifetime_ps": 11, "percent_of_heat": 3.4}], "heat_capacity_weighted_anharmonic_linewidth_percent_of_frequency": 4.1, "cubic_forces_at_classical_thermal_displacements_percent_of_harmonic": 21, "four_phonon_percent_of_heat_carrying_phonons_scattering": 6, "tunnelling_percent_of_conductivity": 28}, "structure": {"cell": {"a": 12.192}, "sites": [["Yb", "24c", 0.125, 0, 0.25], ["Ga", "16a", 0, 0, 0], ["Ga", "24d", 0.375, 0, 0.25], ["O", "96h", 0.0269, 0.0567, 0.6503]], "relaxed_in": "r²SCAN", "starting_structure": "a calculated one from the Materials Project"}, "ground_state": {"method": "r²SCAN", "program": "dft", "energy_above_hull_meV_per_atom": 0, "magnetic_order": "antiferromagnetic", "kind_of_order_is_decided_in_this_method": false}, "notes_on_the_results": {"notes": ["The isotopes' scattering is by Tamura's formula, with each atom's density of modes from our own sum over 4,166 wavevectors, in place of phono3py's widths.", "The forces are those of the antiferromagnetic state that was calculated, at 0 K. Its spins then have less symmetry than the crystal, so the fit averages the force constants over their domains, and misses the harmonic forces by 0.7%. Heat that the spins carry is left out, and so is their scattering of phonons. That scattering would lower the lattice's part, above all where the spins are disordered. In our test at 300 K, MnF₂, MnO and MnTe, and NiO and Fe₂O₃ with a U, came out at 0.7 to 1.4 times their measured conductivities, but Cr₂O₃ at 3.4 times.", "The conductivity may not be converged, since in the relaxation-time approximation it changes by 10% between a coarser mesh of phonons and this one.", "The conductivity would be 5% higher without four-phonon scattering, and unchanged in the relaxation-time approximation.", "Our own correction for the longest sound waves, which phono3py's mesh samples poorly, gives 17% of the conductivity.", "The grains' walls are taken to scatter every phonon. The conductivity in grains includes 1.0 W/(m K) of tunnelling, which was calculated again with the walls' scattering added to the modes' widths.", "Tunnelling isn't calculated again for the mean values without four-phonon scattering and with one isotope of each element, but is held at 1.0 W/(m K).", "By the fitted force constants, the lowest optical mode at Γ is 85 cm⁻¹, with 83% of its kinetic energy on Yb and 11% on Ga; and the lowest mode of the waves that double the cell, at N, is 60 cm⁻¹, moving the atoms mostly across the wavevector, with 57% of its kinetic energy on Yb, 28% on Ga (17% on Ga2 and 12% on Ga1) and 15% on O. A mode can be low because its atoms are heavy, so these shares needn't show which atom is held most loosely.", "At 600 K its phonons are strongly damped. Heat then also shifts their frequencies, which is left out, and can change the value by a third or more.", "The fitted force constants give no imaginary phonon.", "Its stability wasn't tested further by a spectrum from frozen waves.", "The remaining notes are on the crystal's structure and ground state.", "The magnetic order is undecided, since the lowest states are too close to rank with confidence.", "The gap depends on the order: in r²SCAN and on the same k-points, another state, with a net moment of 1.0 μB per formula unit, has a gap that is 0.05 eV narrower.", "The ground state's band edges weren't searched for again with spin–orbit coupling, so its gap with that may be too wide."]}, "run_times": {"this_property": ["Drawing of randomly displaced supercells: 6 s on 4 vCPUs (AMD EPYC).", "r²SCAN single point, 20 runs (spin-polarised): from 2.2 min (240 atoms, 2 k-points) to 15 min (240 atoms, 12 k-points) on 16 vCPUs (Intel Xeon), summing to 2.2 h.", "r²SCAN single point, 2 runs (400 atoms, 2×2×2 k-mesh, spin-polarised): 11 to 12 min each on 32 vCPUs (Intel Xeon).", "PBEsol+U single point, 3 runs (80 atoms, spin-polarised): from 4.0 min (3×3×3 k-mesh) to 8.3 min (54 k-points) on 16 vCPUs (Intel Xeon), summing to 18 min.", "PBEsol+U search for the lowest filling of the orbitals (80 atoms, 2×2×2 k-mesh, spin-polarised, light settings): 8.0 min on 32 vCPUs (Intel Xeon).", "PBEsol+U relaxation (80 atoms, 3×3×3 k-mesh, spin-polarised, 5 steps): 14 min on 16 vCPUs (Intel Xeon).", "PBEsol+U single point with band energies, 2 runs (80 atoms, 54 k-points, spin-polarised): 12 min (bands at 14 k-points) and 15 min (bands at 10 k-points) on 16 vCPUs (Intel Xeon).", "PBEsol+U DFPT permittivity and Born charges with their ground state (80 atoms, 3×3×3 k-mesh, 4×4×4 k-mesh for the field's response in a reduced basis, spin-polarised): 36 min on 32 vCPUs (Intel Xeon).", "phono3py and FourPhonon, phonon Boltzmann transport with three-phonon scattering and randomly sampled four-phonon processes, after a fit of force constants to given forces (80 atoms, 125 three-phonon q-points): 12 min on 60 vCPUs (AMD EPYC).", "Together these used 99 vCPU-hours."]}}